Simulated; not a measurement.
{"formula": "Co3Mn3V2O16", "space_group": "P1", "property": "Bader charges", "method": {"name": "r²SCAN+U (U = 2.3 eV on Co, 1.7 eV on Mn and 1 eV on V), with Bader's analysis of the density", "program": "our DFT code", "known_error": "In our tests on over 100 crystals, our DFT code's and VASP's mean charges of an element differed by 0.01 e in the median, and by about 0.3 e at most, in perchlorates, where our DFT code's match a calculation with all the electrons."}, "notes": ["Sites are numbered by element in the order of the structure's list, and are given only where an element's atoms differ by 0.05 e or more.", "A Bader charge is not an oxidation state: in a salt it's usually smaller, and in an alloy it also counts how the atoms share the space.", "Our own script averages the atoms' charges, and gives any maximum of the density on a bond between two like atoms of a non-metal or metalloid to those atoms.", "The remaining notes are on the crystal's structure and ground state.", "In our tests on oxides, the gap in r²SCAN with a U missed measured ones by 0.5 eV on average, and was about as often too wide as too narrow.", "r²SCAN+U can choose the wrong magnetic order, or give one to a crystal that really has none.", "With a U, an order of the d orbitals can distort a crystal far more than it really does."], "caution": "The crystal's structure or ground state is in some doubt; see the notes after the results.", "values": {"mean_charges_e": {"Co": 1.58, "Mn": 1.99, "V": 2.37, "O": -0.97}, "charges_of_unlike_sites_e": {"Co1": 1.52, "Co2": 1.67, "Co3": 1.53, "O1": -0.97, "O2": -1.01, "O3": -0.94, "O4": -0.96, "O5": -0.9, "O6": -0.88, "O7": -1.01, "O8": -0.91, "O9": -1.06, "O10": -1.0, "O11": -0.94, "O12": -1.0, "O13": -0.94, "O14": -0.95, "O15": -0.96, "O16": -1.02}, "mean_basin_volumes_Å3": {"Co": 7.1, "Mn": 6.7, "V": 6.4, "O": 11.6}}, "structure": {"cell": {"a": 5.62, "b": 5.638, "c": 8.711, "alpha": 88.95, "beta": 89.3, "gamma": 60.13}, "sites": [["Co", "1a", 0, 0, 0], ["Co", "1a", 0.1654, 0.6639, 0.4965], ["Co", "1a", 0.656, 0.1727, 0.4995], ["Mn", "1a", 0.4903, 0.9993, 0.9946], ["Mn", "1a", 0.6578, 0.6615, 0.4949], ["Mn", "1a", 0.9996, 0.4906, 0.9946], ["V", "1a", 0.1577, 0.1563, 0.7078], ["V", "1a", 0.4952, 0.4867, 0.2095], ["O", "1a", 0.1649, 0.1638, 0.109], ["O", "1a", 0.1757, 0.6567, 0.1155], ["O", "1a", 0.3085, 0.875, 0.8729], ["O", "1a", 0.3123, 0.3135, 0.8727], ["O", "1a", 0.343, 0.7964, 0.3737], ["O", "1a", 0.3474, 0.3568, 0.3747], ["O", "1a", 0.4803, 0.0037, 0.6149], ["O", "1a", 0.485, 0.5011, 0.6066], ["O", "1a", 0.6571, 0.6585, 0.1162], ["O", "1a", 0.658, 0.1718, 0.1172], ["O", "1a", 0.7854, 0.357, 0.3731], ["O", "1a", 0.8304, 0.8325, 0.8941], ["O", "1a", 0.832, 0.8343, 0.3967], ["O", "1a", 0.8715, 0.3119, 0.8733], ["O", "1a", 0.9961, 0.0053, 0.6156], ["O", "1a", 0.997, 0.4888, 0.6148]], "relaxed_in": "r²SCAN+U (U = 2.3 eV on Co, 1.7 eV on Mn and 1 eV on V)", "starting_structure": "a calculated one from the Alexandria database"}, "ground_state": {"method": "r²SCAN+U", "program": "our DFT code", "energy_above_hull_meV_per_atom": 97, "magnetic_order": "ferromagnetic", "kind_of_order_is_decided_in_this_method": false}, "notes_on_the_results": {"notes": ["The remaining notes are on the crystal's structure and ground state.", "The crystal's relaxation began in space group Cm with 24 atoms in the primitive cell, and didn't keep that symmetry.", "The magnetic order is undecided, since the lowest states are too close to rank with confidence."]}, "run_times": {"this_property": ["Our DFT code, r²SCAN+U single point with Bader charges (24 atoms, 224 k-points, spin-polarised): 8.1 min on 16 vCPUs (AMD EPYC)."]}}